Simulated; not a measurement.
{"formula": "ZrPt5As", "space_group": "P4/mmm", "property": "relaxed structure and formation energy", "method": {"name": "r²SCAN", "program": "our DFT code", "known_error": "On alloys and other crystals with few anions or none in our tests, it missed measured formation enthalpies by 0.05 eV per atom and volumes by 1.5% on average. Its competing phases and elements may have used any of our builds. Put on one zero, their energies agreed within 0.13 meV per atom in nine of ten, but about one magnetic run in fifty ended in another state."}, "notes": ["A learned potential took the relaxation's first steps, and DFT finished it. No distortion of lower symmetry was looked for, except any that an order of spins or orbitals brings, so the crystal may be unstable against one.", "The values with spin–orbit coupling rest on a further run, with no atom moved. All the others leave it out. In our tests on six compounds, our DFT code and VASP differed by 0.01 eV per atom on average in the coupling's effect on the formation energy.", "The hull is built from a list of measured and predicted phases of these elements, in the same method. Most of those were relaxed by a learned potential and then loosely by DFT, which in a few left the potential's cell as it was.", "In our tests the cohesive energies of 22 transition metals missed by 0.4 eV per atom on average, and a compound carries its elements' errors in proportion.", "The states at the Fermi level are averaged over about 0.1 eV.", "A label such as Pt1 counts that element's sites, in the structure's order.", "The formation energy is relative to ω-Zr (lower in r²SCAN than its usual form), fcc Pt and black As (not its usual form).", "Our list of phases has no other structure of this formula, so none was compared."], "structure": {"cell": {"a": 4.029, "c": 7.173}, "sites": [["Zr", "1a", 0, 0, 0], ["Pt", "1c", 0.5, 0.5, 0], ["Pt", "4i", 0, 0.5, 0.2791], ["As", "1d", 0.5, 0.5, 0.5]], "relaxed_in": "r²SCAN", "before_relaxation": {"source": "a calculated one, made by putting other elements into a structure from the Materials Project or the Crystallography Open Database and relaxing it with the learned potential PET-OMat", "space_group": "P4/mmm", "cell": {"a": 4.051, "c": 7.217}, "sites": [["Zr", "1a", 0, 0, 0], ["Pt", "1c", 0.5, 0.5, 0], ["Pt", "4i", 0, 0.5, 0.2768], ["As", "1d", 0.5, 0.5, 0.5]]}}, "values": {"formation_energy_eV_per_atom": -0.755, "energy_above_hull_meV_per_atom": 29, "cohesive_energy_eV_per_atom": 6.04, "band_gap_eV": 0.0, "states_at_fermi_level_per_eV_per_atom": 0.36, "unenhanced_sommerfeld_coefficient_mJ_per_K2_per_mol_of_atoms": 0.85, "density_g_per_cm3": 16.28, "volume_Å3_per_atom": 16.64, "magnetic_order": "none", "formation_energy_with_spin_orbit_eV_per_atom": -0.711, "band_gap_with_spin_orbit_eV": 0.0, "states_at_fermi_level_with_spin_orbit_per_eV_per_atom": 0.41, "dimensions_of_bonding": 3, "is_polar": false, "nearest_neighbours_Å": {"Pt–As": 2.56, "Pt–Pt": 2.84, "Zr–Pt": 2.84}, "neighbours": {"Zr": "12 Pt (8 at 2.84 and 4 at 2.85 Å) [cuboctahedron]", "Pt1": "8 Pt at 2.84 Å and 4 Zr at 2.85 Å [cuboctahedron]", "Pt2": "2 As at 2.56 Å (104° apart), 2 Zr at 2.84 Å and 7 Pt (2 at 2.84, 4 at 2.85 and 1 at 3.17 Å)", "As": "8 Pt at 2.56 Å [AsPt₈ cube]"}, "lowest_mixture_of_other_formulas": [{"formula": "ZrPt3", "space_group": "P6_3/mmc", "share_of_atoms": 0.4, "formation_energy_eV_per_atom": -1.119, "structure_is_from": "the Materials Project"}, {"formula": "ZrPt8", "space_group": "I4/mmm", "share_of_atoms": 0.386, "formation_energy_eV_per_atom": -0.544, "structure_is_from": "the Materials Project"}, {"formula": "PtAs2", "space_group": "Pa-3", "share_of_atoms": 0.214, "formation_energy_eV_per_atom": -0.592, "structure_is_from": "the Materials Project"}], "energy_above_that_mixture_meV_per_atom": 29}, "notes_on_the_results": {"notes": ["No lower state came from starting with parallel spins."]}, "run_times": {"relaxation_and_ground_state": ["The learned potential PET-MAD, first guess at the structure, which DFT may not use (7 atoms): 13 s on 4 vCPUs (AMD EPYC).", "Our DFT code, r²SCAN single point, 5 runs (7 atoms): from 7 s (294 k-points, light settings) to 13 s (720 k-points) on 4 vCPUs (AMD EPYC), summing to 50 s.", "Our DFT code, r²SCAN relaxation (7 atoms, 405 k-points, 5 steps): 13 s on 4 vCPUs (AMD EPYC).", "Our DFT code, r²SCAN single point with band energies (7 atoms, 384 k-points, bands at 175 k-points): 14 s on 4 vCPUs (AMD EPYC).", "Our DFT code, r²SCAN single point with density of states (7 atoms, 144 k-points, 1,152-point k-mesh for the density of states): 15 s on 4 vCPUs (AMD EPYC).", "Our DFT code, r²SCAN+SOC single point with density of states (7 atoms, 144 k-points, 1,152-point k-mesh for the density of states): 18 s on 16 vCPUs (AMD EPYC).", "Together these used 12 vCPU-minutes."]}}